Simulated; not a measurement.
{"formula": "Ca3Zn4In2", "space_group": "C2/m", "property": "surface energy and work function", "of": {"face": "(2 0 -1)", "terminations": ["Zn, with Zn at 1.09 Å beneath it as cut", "Ca, with Zn at 0.56 Å beneath it as cut"]}, "method": {"name": "r²SCAN on a slab", "program": "dft", "known_error": "In our r²SCAN tests, work functions were 0.2 eV too low on average and up to 0.7 (37 faces of 16 crystals), and five elements' mean surface energies within 21% of measurement; compounds' are untested."}, "notes": ["The surface stress is rough: in our test on one face of a metal, it went from 0.8 to 1.9 N/m with the mesh and the thickness.", "The slab's two sides differ, so its energy and stress are their means, and any pair of numbers is in the order of the terminations.", "The slab is bare and stoichiometric. A learned potential (PET-OMat) chose its cut and starting positions, from which r²SCAN relaxed it, with its middle held. A reconstruction may have been missed, and no other thickness was tried."], "caution": "Some of these results are doubtful; see the notes after them.", "values": {"mean_surface_energy_J_per_m2": 0.89, "work_function_eV": [3.01, 2.48], "mean_tensile_surface_stress_averaged_over_directions_N_per_m": 0.3, "outer_atoms_move_out_from_slab_middle_A": [{"Zn": -0.98}, {"Ca": -0.08}]}, "structure": {"cell": {"a": 10.955, "b": 4.628, "c": 8.86, "beta": 112.92}, "sites": [["Ca", "2a", 0, 0, 0], ["Ca", "4i", 0.3464, 0, 0.3198], ["Zn", "4i", 0.0749, 0, 0.4166], ["Zn", "4i", 0.2759, 0, 0.9498], ["In", "4i", 0.3669, 0, 0.7033]], "relaxed_in": "r²SCAN", "starting_structure": "a calculated one from the Alexandria database", "slab": {"atoms": 27, "thickness_A": 15.9, "surface_cell": {"a": 4.63, "b": 8.72, "gamma": 74.6}}}, "ground_state": {"method": "r²SCAN", "program": "dft", "energy_above_hull_meV_per_atom": 20, "magnetic_order": "none"}, "notes_on_the_results": {"notes": ["Relaxing forms new Zn–Zn bonds of 2.58 Å in place of severed ones.", "It moves Zn atoms by up to 1.7 Å, so the values are of a face that has rearranged, and may no longer end as it was cut.", "The cut breaks 25.7 Ca–Zn (3.06 to 3.28 Å), 5.1 Ca–In (3.23 Å), 2.6 Ca–Ca (3.63 Å), 2.6 Zn–In (2.73 Å) and 2.6 Zn–Zn (2.60 Å) bonds per nm², for the two new faces together.", "Another cut of this face gives 0.92 J/m², as the mean of its two sides."]}, "run_times": {"this_property": ["The learned potential PET-OMat, first guess at the structure, which DFT may not use (9 atoms): 11 s on 4 vCPUs (AMD EPYC).", "The learned potential PET-OMat, screening and relaxations of candidate slabs, 3 runs (at most 112 atoms): from 51 s (1 face) to 6.8 min (16 faces) on 16 vCPUs (AMD EPYC), summing to 9.4 min.", "r²SCAN relaxation in a fixed cell, 4 runs (cell with vacuum): from 1.9 min (18 atoms, 64 k-points, 5 steps) to 17 min (54 atoms, 24 k-points, 7 steps) on 16 vCPUs, summing to 29 min.", "r²SCAN single point, 8 runs: from 35 s (9 atoms, 1,092 k-points) to 6.4 min (54 atoms, 48 k-points, cell with vacuum) on 16 vCPUs, summing to 17 min.", "Together these used 15 vCPU-hours.", "These runs were for 4 cuts of its faces together."]}}